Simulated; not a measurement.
{"material": "HfO2 with La on 12.5% of the cation sites and compensating vacancies on 3.12% of the O sites, as a (001) film at -2% biaxial strain", "series": ["HfO2 with 2n La on cation sites and n anion vacancies, in a cell of 32 formula units, as a (001) film at -2% strain: the number n changes", "Fluorite oxides with 4 La on cation sites and 2 anion vacancies, in a cell of 32 formula units, as a (001) film at -2% strain: the host changes", "HfO2 with 4 X on cation sites and 2 anion vacancies, in a cell of 32 formula units, as a (001) film at -2% strain: the element X changes", "HfO2 with 4 La on cation sites and 2 anion vacancies, in a cell of 32 formula units, as a (001) film: the strain changes"], "method": "Plane-wave PAW DFT in our DFT code, with static nuclei, in a neutral periodic cell of 32 formula units, Hf28La4O62. Structures were searched with the learned potential PET-MAD, which also proposed the steps, and relaxed on r²SCAN+rVV10's forces at the k-point (¼, ¼, ¼). Values in r²SCAN, PBEsol and LDA are each relaxed again in that functional, on its own lattice, and HSE06's are single points on the r²SCAN+rVV10 structures. Energies, gaps and charges are taken on four k-points that include Γ, after a search for lower electronic states, which also tries spin in the main method, and in the others if the gap is narrow. A gap is between the last filled and the first empty level there, a defect's included. The smooth cutoff is centred at 570 eV, or 510 eV in HSE06. The film is a bulk cell with no surfaces, whose plane is held at this strain from the same composition's stress-free polar phase (positive is tensile). It can stretch and shear out of that plane. The polar phase's long axis is a, its polar and spacer layers alternate along b, and its polar axis is c. Space groups are those of the pure oxides. Each phase was tested for a plateau by relaxing its atoms further, towards 0.001 eV/Å, and then its cell if they moved, and any fall of over 0.5 meV per formula unit was kept. The cations are in one fixed quasi-random arrangement. Coordinations are Hoppe's effective ones, with their weighted bond lengths. PET-MAD tried each compensating vacancy or guest anion on each site in turn, separately in each stress-free phase. With several such vacancies that reaches only a few of their arrangements, so a phase's lowest one may lie several to tens of meV per formula unit under the one that is given. The search for the tetragonal phase leans against forms in which Hf and Zr lose their eighth bond, and of two searches for a sevenfold phase, one that keeps it whole is preferred to one that half collapses. Each rival phase is clamped to the same plane, in the lowest of the orientations that fit it best. The polar phase has the film's named orientation, and is listed again in its own lowest one, which is the fair match for its rivals. Lattices are in the first one's axes. The orientations that are tried follow the pure phase's shape and symmetry, so with dopants or vacancies an untried one can lie lower. The other methods keep the main one's orientations, which needn't be their lowest, as the functionals differ in how far they favour a denser one. A phase that wasn't found may last in an orientation that fits less well. Two cells' levels are lined up by the mean electrostatic potential at their O atoms. There is no vibrational, surface or interface energy.", "known_errors": ["The checks against measurements give mean differences, for r²SCAN+rVV10 unless another method is named. Our marks were set beforehand. A value's is in brackets, and changes between compositions or stresses have to be within 50% of their size, with 80% going the right way.", "The polar phase's lattice constants, against measured ones of HfO2 with Ce, Y or Zr and of ZrO2: 0.6% off on 16 values (mark 1%). This met our marks.", "The HSE06 gap, against a film of Hf0.5Zr0.5O2: 6% too high on 1 value (mark 10%). This met our marks.", "The tetragonal phase's energy over the monoclinic's at 0 K, against the heats of that change in hot HfO2 and ZrO2: 28% too high on 2 values (mark 30%); the change is 98% off. This missed our marks.", "Whether the dopants with which one lab found a high remanent polarisation (Y, La, Sr, Ba, Nd, Sm and Er) favour polar over monoclinic HfO2, at 6.25%, more than those with a low one (Al, Ga, In, Mg, Co and Ni): 42 of 42 pairs go the right way. This met our marks. The order within either group wasn't tested.", "Which way HfO2's phases move with more Y, Sr, Ba, Mg or Ce, against experiment: 5 of 6 go the right way. This met our marks. The wrong one is Mg's.", "Other dopants weren't checked, nor the effects of vacancies or strain.", "VASP's r²SCAN+rVV10 differs by 6% on 23 energies (of 36 meV per formula unit on average).", "In undoped crystals, on 33 energies (of 47 meV per formula unit on average), the differences from the RPA are 6% for r²SCAN+rVV10, 33% for r²SCAN, 13% for PBEsol, 35% for LDA and 50% for HSE06.", "A doped cell's stress-free phases are searched twice, the second time harder. So a lower form may remain.", "Another quasi-random arrangement of the dopants changed 84 energies between phases by 24% on average, and 28 meV per formula unit at most."], "doubts": ["Some of these results are doubtful; see the notes after them."], "energy_over_the_polar_phase_meV_per_formula_unit": {"monoclinic (P2₁/c)": {"r²SCAN+rVV10": 14.4, "r²SCAN": -2.2, "PBEsol": 2.6, "HSE06": -8.1, "methods_agree_on_the_sign": "no among these, but the polar phase isn't kept in LDA"}, "antipolar orthorhombic (Pbca)": {"r²SCAN+rVV10": -34.2, "r²SCAN": -29.5, "PBEsol": -29.7, "HSE06": -34.8, "methods_agree_on_the_sign": "yes among these, but the polar phase isn't kept in LDA"}, "tetragonal (P4₂/nmc)": {"r²SCAN+rVV10": -21.2, "r²SCAN": -18.6, "PBEsol": -24.5, "HSE06": -29.3, "methods_agree_on_the_sign": "yes among these, but the polar phase isn't kept in LDA"}, "non-polar orthorhombic (Pbcn)": {"r²SCAN+rVV10": 25.3, "r²SCAN": -2.0, "PBEsol": 24.1, "HSE06": -11.7, "methods_agree_on_the_sign": "no among these, but the polar phase isn't kept in LDA"}, "best-oriented polar": {"r²SCAN+rVV10": -21.9, "r²SCAN": -21.1, "PBEsol": -20.1, "HSE06": -27.4, "methods_agree_on_the_sign": "yes among these, but the polar phase isn't kept in LDA"}}, "lowest_of_these": {"r²SCAN+rVV10": "antipolar", "r²SCAN": "antipolar", "PBEsol": "antipolar", "HSE06": "antipolar"}, "changes": {"from": "HfO2 with La on 12.5% of the cation sites and compensating vacancies on 3.12% of the O sites, as a (001) film at 0% biaxial strain", "the monoclinic (P2₁/c) phase's energy over that of the polar phase in the film's named orientation, in meV per formula unit": {"r²SCAN+rVV10": 10.3, "r²SCAN": 7.9, "PBEsol": 12.8, "HSE06": 9.7, "methods_agree_on_the_sign": "yes among these, but the polar phase isn't kept in LDA"}, "the antipolar orthorhombic (Pbca) phase's energy over that of the polar phase in the film's named orientation, in meV per formula unit": {"r²SCAN+rVV10": -32.7, "r²SCAN": -31.3, "PBEsol": -30.2, "HSE06": -37.5, "methods_agree_on_the_sign": "yes among these, but the polar phase isn't kept in LDA"}, "the best-oriented polar phase's energy over that of the polar phase in the film's named orientation, in meV per formula unit": {"r²SCAN+rVV10": -21.9, "r²SCAN": -21.1, "PBEsol": -20.1, "HSE06": -27.4, "methods_agree_on_the_sign": "yes among these, but the polar phase isn't kept in LDA"}, "the polar phase's gap, in eV": {"r²SCAN+rVV10": 0.08, "r²SCAN": 0.1, "PBEsol": 0.03, "HSE06": 0.11, "methods_agree_on_the_sign": "too close to tell among these, but the polar phase isn't kept in LDA"}, "the polar phase's last filled and first empty levels, in eV": {"HSE06": [0.14, 0.25]}}, "phases": {"polar orthorhombic (Pca2₁)": {"search": "PET-MAD relaxed 17 starts, of which 17 kept this phase, and r²SCAN+rVV10 refined 1.", "r²SCAN+rVV10": {"a_b_c_A": [5.163, 4.992, 5.221], "angles_deg": [89.5, 89.7, 90.0], "volume_per_cation_site_A3": 33.64, "by_element": {"La": {"coordination": 7.4, "bond_A": 2.422, "bader_charge_e": 2.14}, "Hf": {"coordination": 6.5, "bond_A": 2.113, "bader_charge_e": 2.71}, "O": {"coordination": 3.2, "bond_A": 2.125, "bader_charge_e": -1.36}}, "mean_anion_shifts_from_fluorite_A": {"tetragonal_along_a": 0.298, "polar_along_c": 0.223, "antipolar_along_c": 0.226}, "mean_stress_in_the_plane_GPa": -8.1, "rms_shift_from_the_pure_phase_A": 0.35}, "r²SCAN": {"a_b_c_A": [5.184, 5.005, 5.231], "angles_deg": [89.6, 89.8, 90.0]}, "PBEsol": {"a_b_c_A": [5.156, 4.989, 5.217], "angles_deg": [89.5, 89.7, 90.0]}, "gap_eV": {"r²SCAN+rVV10": 4.41, "r²SCAN": 4.46, "PBEsol": 3.86, "HSE06": 5.56}, "lowest_sites_found": [{"what": "anion vacancy", "bonded_sites": ["Hf", "Hf", "La"], "nearest_dopant_A": 2.0, "nearest_vacancy_A": 6.0}, {"what": "anion vacancy", "bonded_sites": ["Hf", "Hf", "Hf", "Hf"], "nearest_dopant_A": 4.1, "nearest_vacancy_A": 6.0}]}, "monoclinic (P2₁/c)": {"search": "PET-MAD relaxed 20 starts, of which 20 kept this phase, and r²SCAN+rVV10 refined 4.", "r²SCAN+rVV10": {"a_b_c_A": [5.163, 4.992, 5.424], "angles_deg": [97.1, 90.2, 90.0], "volume_per_cation_site_A3": 34.68, "by_element": {"La": {"coordination": 6.4, "bond_A": 2.374, "bader_charge_e": 2.14}, "Hf": {"coordination": 6.4, "bond_A": 2.104, "bader_charge_e": 2.7}, "O": {"coordination": 3.2, "bond_A": 2.116, "bader_charge_e": -1.36}}, "mean_stress_in_the_plane_GPa": -8.8}, "r²SCAN": {"a_b_c_A": [5.184, 5.005, 5.445], "angles_deg": [97.2, 90.2, 90.0]}, "PBEsol": {"a_b_c_A": [5.156, 4.989, 5.429], "angles_deg": [97.5, 90.2, 90.0]}, "LDA": {"a_b_c_A": [5.107, 4.948, 5.379], "angles_deg": [97.4, 90.2, 90.0]}, "gap_eV": {"r²SCAN+rVV10": 4.27, "r²SCAN": 4.3, "PBEsol": 3.74, "LDA": 3.71, "HSE06": 5.38}, "last_filled_and_first_empty_levels'_shifts_from_the_polar_phase_eV": {"HSE06": [-0.15, -0.33]}, "lowest_sites_found": [{"what": "anion vacancy", "bonded_sites": ["Hf", "Hf", "La"], "nearest_dopant_A": 2.0, "nearest_vacancy_A": 5.4}, {"what": "anion vacancy", "bonded_sites": ["Hf", "Hf", "Hf"], "nearest_dopant_A": 3.5, "nearest_vacancy_A": 5.4}]}, "antipolar orthorhombic (Pbca)": {"search": "PET-MAD relaxed 17 starts, of which 17 kept this phase, and r²SCAN+rVV10 refined 1.", "r²SCAN+rVV10": {"a_b_c_A": [5.163, 4.992, 5.297], "angles_deg": [90.3, 89.6, 90.0], "volume_per_cation_site_A3": 34.13, "by_element": {"La": {"coordination": 6.9, "bond_A": 2.416, "bader_charge_e": 2.15}, "Hf": {"coordination": 6.5, "bond_A": 2.125, "bader_charge_e": 2.71}, "O": {"coordination": 3.2, "bond_A": 2.136, "bader_charge_e": -1.36}}, "mean_stress_in_the_plane_GPa": -1.3}, "r²SCAN": {"a_b_c_A": [5.184, 5.005, 5.309], "angles_deg": [90.3, 89.6, 90.0]}, "PBEsol": {"a_b_c_A": [5.156, 4.989, 5.292], "angles_deg": [90.3, 89.6, 90.0]}, "LDA": {"a_b_c_A": [5.107, 4.948, 5.249], "angles_deg": [90.3, 89.7, 90.0]}, "gap_eV": {"r²SCAN+rVV10": 4.38, "r²SCAN": 4.4, "PBEsol": 3.87, "LDA": 3.85, "HSE06": 5.48}, "last_filled_and_first_empty_levels'_shifts_from_the_polar_phase_eV": {"HSE06": [-0.19, -0.27]}, "lowest_sites_found": [{"what": "anion vacancy", "bonded_sites": ["Hf", "Hf", "La"], "nearest_dopant_A": 2.0, "nearest_vacancy_A": 6.6}, {"what": "anion vacancy", "bonded_sites": ["Hf", "Hf", "La"], "nearest_dopant_A": 2.0, "nearest_vacancy_A": 6.6}]}, "tetragonal (P4₂/nmc)": {"search": "PET-MAD relaxed 26 starts, of which 26 kept this phase, and r²SCAN+rVV10 refined 4.", "r²SCAN+rVV10": {"a_b_c_A": [5.163, 4.992, 5.252], "angles_deg": [89.8, 90.9, 90.0], "volume_per_cation_site_A3": 33.84, "by_element": {"La": {"coordination": 7.5, "bond_A": 2.427, "bader_charge_e": 2.14}, "Hf": {"coordination": 6.6, "bond_A": 2.129, "bader_charge_e": 2.72}, "O": {"coordination": 3.3, "bond_A": 2.144, "bader_charge_e": -1.37}}, "mean_stress_in_the_plane_GPa": -4.7, "rms_shift_from_the_pure_phase_A": 0.33, "share_of_Hf_and_Zr_with_eight_bonds_of_those_that_vacancies_allow": 0.43}, "r²SCAN": {"a_b_c_A": [5.184, 5.005, 5.282], "angles_deg": [89.9, 91.4, 90.0]}, "PBEsol": {"a_b_c_A": [5.156, 4.989, 5.242], "angles_deg": [89.8, 91.0, 90.0]}, "LDA": {"a_b_c_A": [5.107, 4.948, 5.185], "angles_deg": [89.8, 90.6, 90.0]}, "gap_eV": {"r²SCAN+rVV10": 4.44, "r²SCAN": 4.52, "PBEsol": 3.97, "LDA": 3.89, "HSE06": 5.62}, "last_filled_and_first_empty_levels'_shifts_from_the_polar_phase_eV": {"HSE06": [-0.13, -0.06]}, "lowest_sites_found": [{"what": "anion vacancy", "bonded_sites": ["Hf", "Hf", "Hf", "Hf"], "nearest_dopant_A": 4.1, "nearest_vacancy_A": 6.0}, {"what": "anion vacancy", "bonded_sites": ["Hf", "Hf", "Hf", "Hf"], "nearest_dopant_A": 4.1, "nearest_vacancy_A": 6.0}]}, "non-polar orthorhombic (Pbcn)": {"search": "PET-MAD relaxed 18 starts, of which 17 kept this phase, and r²SCAN+rVV10 refined 1.", "r²SCAN+rVV10": {"a_b_c_A": [5.163, 4.992, 5.545], "angles_deg": [90.1, 90.6, 90.0], "volume_per_cation_site_A3": 35.73, "by_element": {"La": {"coordination": 6.6, "bond_A": 2.399, "bader_charge_e": 2.15}, "Hf": {"coordination": 5.9, "bond_A": 2.087, "bader_charge_e": 2.72}, "O": {"coordination": 2.9, "bond_A": 2.104, "bader_charge_e": -1.36}}, "mean_stress_in_the_plane_GPa": -3.5}, "r²SCAN": {"a_b_c_A": [5.184, 5.005, 5.693], "angles_deg": [90.2, 88.8, 90.0]}, "PBEsol": {"a_b_c_A": [5.156, 4.989, 5.531], "angles_deg": [90.2, 90.8, 90.0]}, "gap_eV": {"r²SCAN+rVV10": 3.97, "r²SCAN": 3.99, "PBEsol": 3.58, "HSE06": 5.1}, "last_filled_and_first_empty_levels'_shifts_from_the_polar_phase_eV": {"HSE06": [-0.35, -0.81]}, "lowest_sites_found": [{"what": "anion vacancy", "bonded_sites": ["Hf", "La", "La"], "nearest_dopant_A": 2.0, "nearest_vacancy_A": 3.1}, {"what": "anion vacancy", "bonded_sites": ["Hf", "Hf", "La"], "nearest_dopant_A": 2.0, "nearest_vacancy_A": 3.1}]}, "best-oriented polar": {"search": "PET-MAD relaxed 26 starts, of which 26 kept this phase, and r²SCAN+rVV10 refined 2.", "r²SCAN+rVV10": {"a_b_c_A": [5.163, 4.992, 5.312], "volume_per_cation_site_A3": 34.23, "by_element": {"La": {"coordination": 7.0, "bond_A": 2.419, "bader_charge_e": 2.15}, "Hf": {"coordination": 6.4, "bond_A": 2.118, "bader_charge_e": 2.71}, "O": {"coordination": 3.2, "bond_A": 2.131, "bader_charge_e": -1.36}}, "mean_stress_in_the_plane_GPa": -2.8}, "r²SCAN": {"a_b_c_A": [5.184, 5.005, 5.331], "angles_deg": [89.9, 90.2, 90.0]}, "PBEsol": {"a_b_c_A": [5.156, 4.989, 5.309]}, "LDA": {"a_b_c_A": [5.107, 4.948, 5.258]}, "gap_eV": {"r²SCAN+rVV10": 4.4, "r²SCAN": 4.45, "PBEsol": 3.88, "LDA": 3.82, "HSE06": 5.53}, "last_filled_and_first_empty_levels'_shifts_from_the_polar_phase_eV": {"HSE06": [-0.12, -0.15]}}}, "r²SCAN+rVV10_structure_of_the_polar_phase": {"cell_A": [[10.326, 0.0, 0.0], [0.0, 9.984, 0.0], [0.049, 0.086, 10.441]], "fractional_positions": {"La": "0.0107 0.9952 0.0117; 0.2417 0.4890 0.2440; 0.4988 0.4842 0.5017; 0.5101 0.7735 0.7450", "Hf": "0.0048 0.0129 0.4919; 0.9715 0.2480 0.2521; 0.9808 0.2486 0.7484; 0.0159 0.5085 0.0125; 0.0096 0.5134 0.5097; 0.9813 0.7398 0.2571; 0.0096 0.7430 0.7626; 0.2315 0.0159 0.2571; 0.2207 0.0107 0.7336; 0.2633 0.2331 0.9853; 0.2557 0.2419 0.4950; 0.2495 0.5198 0.7344; 0.2682 0.7354 0.9931; 0.2624 0.7483 0.4927; 0.5089 0.0119 0.0111; 0.4976 0.0054 0.4947; 0.5124 0.2399 0.2586; 0.4824 0.2182 0.7496; 0.5132 0.5080 0.9834; 0.4796 0.7424 0.2439; 0.7357 0.0016 0.2567; 0.7489 0.9989 0.7733; 0.7617 0.2473 0.0005; 0.7624 0.2523 0.5016; 0.7279 0.5179 0.2430; 0.7626 0.5176 0.7601; 0.7644 0.7403 0.9975; 0.7561 0.7372 0.4984", "O": "0.1417 0.1620 0.1332; 0.1123 0.1612 0.3742; 0.1153 0.1531 0.6187; 0.1266 0.1583 0.8643; 0.0380 0.4231 0.1945; 0.1742 0.4202 0.4660; 0.0788 0.4161 0.6992; 0.1975 0.4159 0.0047; 0.1145 0.6772 0.1148; 0.1058 0.6531 0.3845; 0.1390 0.6557 0.6281; 0.1269 0.6212 0.8743; 0.0603 0.9224 0.2222; 0.1783 0.9263 0.4365; 0.0484 0.9152 0.6636; 0.1652 0.8733 0.8777; 0.3878 0.1471 0.1225; 0.3699 0.1047 0.3720; 0.3647 0.1206 0.6152; 0.3634 0.0874 0.8684; 0.3810 0.3438 0.3616; 0.3460 0.3591 0.6576; 0.4217 0.3402 0.9047; 0.3872 0.6176 0.1100; 0.3598 0.6278 0.3651; 0.3744 0.6268 0.6204; 0.3731 0.6037 0.8683; 0.3109 0.8619 0.1631; 0.4255 0.8474 0.4129; 0.3278 0.8743 0.6453; 0.4228 0.8479 0.9421; 0.6405 0.1397 0.1334; 0.6142 0.1353 0.3947; 0.6164 0.1447 0.8872; 0.5433 0.4042 0.1502; 0.6614 0.3747 0.3721; 0.6039 0.2935 0.6197; 0.6748 0.4007 0.9022; 0.6278 0.6464 0.1189; 0.6179 0.6500 0.3645; 0.6509 0.5986 0.6239; 0.6354 0.6385 0.8785; 0.5646 0.9154 0.1835; 0.6687 0.9024 0.4260; 0.5741 0.0220 0.6783; 0.6610 0.9034 0.9308; 0.8751 0.1207 0.1347; 0.8599 0.1113 0.3775; 0.8598 0.1092 0.6268; 0.8651 0.1268 0.8748; 0.8068 0.3557 0.1598; 0.9215 0.3486 0.4264; 0.8377 0.3654 0.6582; 0.9317 0.3544 0.9204; 0.8751 0.6135 0.1258; 0.8602 0.5996 0.3771; 0.8977 0.6319 0.6342; 0.8834 0.6144 0.8832; 0.8253 0.8547 0.1567; 0.9144 0.8458 0.4265; 0.7450 0.8339 0.6691; 0.8903 0.8605 0.8766"}}, "notes_on_the_results": {"doubts": ["The cell that is listed as the polar phase is strongly distorted, and lies 25% of the way to the antipolar phase. The other energies count from it.", "In LDA, the polar phase distorted past our own limits for counting it as that phase, or changed its variant. It ended 0.46 Å rms from the pure polar phase, with 12 atoms over 0.7 Å from its sites, and 36% of the way to the antipolar phase.", "The cell that is listed as tetragonal is so only on average. It has distorted with the cell's own period, and only 43% of the Hf and Zr that could have eight bonds keep them. An undistorted tetragonal phase would lie higher.", "In LDA, the Pbcn phase relaxed to a structure nearer to the polar phase. It ended 0.38 Å rms from the pure polar phase, with 7 atoms over 0.7 Å from its sites, and 37% of the way to the tetragonal phase."]}, "run_times": ["one phase's search with PET-MAD, and its r²SCAN+rVV10 relaxations in our DFT code, 4 runs (94 atoms): 1,418 to 2,703 s each on 4 vCPUs (AMD EPYC, Intel Xeon).", "one phase's search with PET-MAD, and its r²SCAN+rVV10 relaxations in our DFT code, 6 runs (94 atoms): 1,472 to 4,107 s each on 8 vCPUs (AMD EPYC).", "tighter r²SCAN+rVV10 relaxations of the phases in our DFT code, 7 runs (94 atoms): 67 to 113 s each on 8 vCPUs (AMD EPYC 9755, Intel Xeon).", "one phase's r²SCAN+rVV10 relaxations in our DFT code as a clamped film, with starts and steps from PET-MAD, 6 runs (94 atoms): 140 to 1,112 s each on 8 vCPUs (AMD EPYC, AMD EPYC 9755, Intel Xeon).", "r²SCAN+rVV10 single points in our DFT code, with a search for lower electronic states and Bader charges (94 atoms): 2,061 s on 8 vCPUs (AMD EPYC 9755).", "the phases, bands and saddle relaxed again in r²SCAN, in our DFT code, with steps from PET-MAD (94 atoms): 4,955 s on 8 vCPUs (AMD EPYC 9755).", "tighter r²SCAN relaxations of the phases in our DFT code (94 atoms): 498 s on 8 vCPUs (AMD EPYC 9755).", "r²SCAN single points in our DFT code, with a search for lower electronic states (94 atoms): 1,068 s on 8 vCPUs (AMD EPYC 9755).", "the phases, bands and saddle relaxed again in PBEsol, in our DFT code, with steps from PET-MAD (94 atoms): 3,511 s on 8 vCPUs (AMD EPYC 9755).", "tighter PBEsol relaxations of the phases in our DFT code (94 atoms): 386 s on 8 vCPUs (AMD EPYC 9755).", "PBEsol single points in our DFT code, with a search for lower electronic states (94 atoms): 240 s on 8 vCPUs (AMD EPYC 9755).", "the phases, bands and saddle relaxed again in LDA, in our DFT code, with steps from PET-MAD (94 atoms): 727 s on 8 vCPUs (AMD EPYC 9755).", "tighter LDA relaxations of the phases in our DFT code (94 atoms): 226 s on 8 vCPUs (AMD EPYC 9755).", "LDA single points in our DFT code, with a search for lower electronic states (94 atoms): 100 s on 8 vCPUs (AMD EPYC 9755).", "HSE06 single points in our DFT code, with a search for lower electronic states, 2 runs (94 atoms): 14 to 73 s each on one H100."]}